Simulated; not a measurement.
{"formula": "AlPSe2S2", "space_group": "P222", "property": "infrared spectrum", "method": {"name": "r²SCAN+rVV10, from the harmonic vibrations at Γ and the Born charges, with the response to a field in r²SCAN", "program": "dft", "known_error": "In our tests of r²SCAN on 200 measured infrared and Raman lines of 41 crystals, half of the frequencies were within 1.6% and nine in ten within 7%, soft ones worst, but no intensity was compared with a measurement."}, "notes": ["By symmetry, the optical modes are 6A, seen in Raman spectra alone; and 9B1 + 9B2 + 9B3, seen in both Raman and infrared spectra.", "Only a few kinds of bond are examined in naming a mode's motion, so it may also stretch others.", "The lines are at their harmonic, transverse frequencies. Stability away from Γ wasn't calculated. Intensities are areas, averaged over directions and for a mole of the formula as it's written. A relative one has the largest as 100, and is null where symmetry forbids the line. Brackets give the direction of the field that is absorbed. Only the main shares of the kinetic energy are given.", "The remaining notes are on the crystal's structure and ground state.", "The gap in r²SCAN+rVV10 is typically 20 to 30% too narrow, by our tests."], "caution": "Some of these results are doubtful; see the notes after them.", "values": {"infrared_active_lines": 27, "strongest_line_cm-1": 363, "its_intensity_km_per_mol": 623, "total_intensity_km_per_mol": 1743, "highest_polar_longitudinal_frequency_cm-1": 591, "lines": [{"frequency_cm-1": 25, "symmetry": "B3 (∥ a)", "relative_intensity": 0, "raman_active": true, "kinetic_energy": "S 70%, Se 16%"}, {"frequency_cm-1": 39, "symmetry": "B2 (∥ b)", "relative_intensity": 0, "raman_active": true, "kinetic_energy": "S 44%, Se 28%"}, {"frequency_cm-1": 49, "symmetry": "B1 (∥ c)", "relative_intensity": 0, "raman_active": true, "kinetic_energy": "S 43%, Se 29%"}, {"frequency_cm-1": 60, "symmetry": "B2 (∥ b)", "relative_intensity": 0, "raman_active": true, "kinetic_energy": "Se 97%"}, {"frequency_cm-1": 71, "symmetry": "B3 (∥ a)", "relative_intensity": 0, "raman_active": true, "kinetic_energy": "S 46%, Se 40%"}, {"frequency_cm-1": 86, "symmetry": "B1 (∥ c)", "relative_intensity": 0, "raman_active": true, "kinetic_energy": "Se 82%"}, {"frequency_cm-1": 89, "symmetry": "B3 (∥ a)", "relative_intensity": 0, "raman_active": true, "kinetic_energy": "Se 60%, S 27%"}, {"frequency_cm-1": 92, "symmetry": "A", "relative_intensity": null, "raman_active": true, "kinetic_energy": "Se 100%"}, {"frequency_cm-1": 122, "symmetry": "B3 (∥ a)", "relative_intensity": 0, "raman_active": true, "kinetic_energy": "Se 85%"}, {"frequency_cm-1": 123, "symmetry": "B1 (∥ c)", "relative_intensity": 0, "raman_active": true, "kinetic_energy": "Se 73%"}, {"frequency_cm-1": 139, "symmetry": "A", "relative_intensity": null, "raman_active": true, "kinetic_energy": "S 100%"}, {"frequency_cm-1": 143, "symmetry": "B2 (∥ b)", "relative_intensity": 0, "raman_active": true, "kinetic_energy": "S 67%, Al 27%"}, {"frequency_cm-1": 145, "symmetry": "B1 (∥ c)", "relative_intensity": 0, "raman_active": true, "kinetic_energy": "S 53%, Al 29%"}, {"frequency_cm-1": 199, "symmetry": "A", "relative_intensity": null, "raman_active": true, "kinetic_energy": "Se 100%"}, {"frequency_cm-1": 201, "symmetry": "B2 (∥ b)", "relative_intensity": 0, "raman_active": true, "kinetic_energy": "Se 91%"}, {"frequency_cm-1": 210, "symmetry": "B2 (∥ b)", "relative_intensity": 0, "raman_active": true, "kinetic_energy": "S 74%, P 21%"}, {"frequency_cm-1": 214, "symmetry": "B1 (∥ c)", "relative_intensity": 0, "raman_active": true, "kinetic_energy": "S 73%, P 22%"}, {"frequency_cm-1": 241, "symmetry": "A", "relative_intensity": null, "raman_active": true, "kinetic_energy": "Se 100%"}, {"frequency_cm-1": 307, "symmetry": "B1 (∥ c)", "relative_intensity": 1, "raman_active": true, "kinetic_energy": "Al 61%, Se 23%, P 16%"}, {"frequency_cm-1": 317, "symmetry": "B3 (∥ a)", "relative_intensity": 0, "raman_active": true, "kinetic_energy": "Al 61%, Se 22%, P 17%"}, {"frequency_cm-1": 340, "symmetry": "B3 (∥ a)", "relative_intensity": 4, "raman_active": true, "kinetic_energy": "S 72%, Al 16%"}, {"frequency_cm-1": 352, "symmetry": "A", "relative_intensity": null, "raman_active": true, "kinetic_energy": "S 100%"}, {"frequency_cm-1": 363, "symmetry": "B2 (∥ b)", "relative_intensity": 100, "raman_active": true, "kinetic_energy": "Al 52%, P 33%, Se 16%"}, {"frequency_cm-1": 391, "symmetry": "B1 (∥ c)", "relative_intensity": 0, "raman_active": true, "kinetic_energy": "S 51%, Al 39%"}, {"frequency_cm-1": 401, "symmetry": "B2 (∥ b)", "relative_intensity": 0, "raman_active": true, "kinetic_energy": "S 50%, Al 39%"}, {"frequency_cm-1": 424, "symmetry": "A", "relative_intensity": null, "raman_active": true, "kinetic_energy": "S 100%"}, {"frequency_cm-1": 441, "symmetry": "B1 (∥ c)", "relative_intensity": 11, "raman_active": true, "kinetic_energy": "P 65%, Se 21%"}, {"frequency_cm-1": 447, "symmetry": "B3 (∥ a)", "relative_intensity": 56, "raman_active": true, "kinetic_energy": "P 39%, Al 33%, S 22%"}, {"frequency_cm-1": 454, "symmetry": "B3 (∥ a)", "relative_intensity": 67, "raman_active": true, "kinetic_energy": "P 53%, Al 23%"}, {"frequency_cm-1": 489, "symmetry": "B2 (∥ b)", "relative_intensity": 2, "raman_active": true, "kinetic_energy": "P 55%, Al 36%"}, {"frequency_cm-1": 563, "symmetry": "B1 (∥ c)", "relative_intensity": 23, "raman_active": true, "kinetic_energy": "P 48%, S 41%", "motion": "stretches P–S"}, {"frequency_cm-1": 573, "symmetry": "B2 (∥ b)", "relative_intensity": 11, "raman_active": true, "kinetic_energy": "P 48%, S 39%", "motion": "stretches P–S"}, {"frequency_cm-1": 590, "symmetry": "B3 (∥ a)", "relative_intensity": 2, "raman_active": true, "kinetic_energy": "P 44%, Al 28%, S 27%", "motion": "stretches P–S"}]}, "structure": {"cell": {"a": 5.672, "b": 5.939, "c": 9.637}, "sites": [["Al", "1a", 0, 0, 0], ["Al", "1f", 0.5, 0, 0.5], ["P", "1b", 0.5, 0, 0], ["P", "1h", 0.5, 0.5, 0.5], ["Se", "4u", 0.275, 0.2716, 0.3749], ["S", "4u", 0.2748, 0.1989, 0.8847]], "relaxed_in": "r²SCAN+rVV10", "starting_structure": "a calculated one, made by putting other elements into a structure from the Materials Project or the Crystallography Open Database and relaxing it with the learned potential PET-OMat"}, "ground_state": {"method": "r²SCAN+rVV10", "program": "dft", "energy_above_hull_meV_per_atom": 35, "magnetic_order": "none"}, "notes_on_the_results": {"notes": ["The Born charges, as means over directions and each element's atoms, are 2.10 for Al, 2.32 for P, −1.05 for Se and −1.16 for S. A line's dipole needn't follow from the mean Born charges, since their principal values run from 0.97 to 4.09 for Al, from 1.26 to 4.11 for P, from −1.97 to −0.19 for Se and from −2.00 to −0.48 for S.", "The stiffness against its softest strain is too small, or too uncertain, to tell whether the structure is mechanically stable.", "The remaining notes are on the crystal's structure and ground state.", "The crystal's relaxation moved far from the starting structure."]}, "run_times": {"this_property": ["r²SCAN+rVV10 finite-difference Γ-point phonons with their ground state (12 atoms, 48 k-points): 8 s on one H100 GPU.", "r²SCAN DFPT permittivity and Born charges with their ground state (12 atoms, 48 k-points, further k-points of its own for the field's response): 46 s on 4 vCPUs (Intel Xeon 6975P-C).", "Together these used 3.1 vCPU-minutes and 8 s of an H100."]}}